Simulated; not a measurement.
{"formula": "C6H20CoN2O12", "space_group": "P-1", "property": "effective masses", "method": {"name": "r²SCAN+U+rVV10 without spin–orbit coupling or phonons, as the bare bands' conductivity masses, averaged over each edge's carriers at 300 K", "program": "The DFT code and BoltzTraP2 26.3.1"}, "notes": ["A carrier's mass is the harmonic mean over directions.", "The distance to the next band is the least at one k-point, among the states within 0.1 eV of the edge.", "A density-of-states mass is that of one band with both spins which would hold as many carriers.", "The moments are held in their order, which a real crystal may have lost at 300 K. Another order, even of nearly the same energy, can halve or double a heavy mass.", "Values are capped at 50 mₑ. A heavier mass is only rough, and the interpolation's noise can make it far too light.", "These masses can depend strongly on the U, and with the same U two codes differed by a quarter in one of our tests. Real carriers in such a crystal may hop as small polarons, which are left out.", "Coordinates of k are in the reciprocal axes of the conventional cell.", "The remaining notes are on the crystal's structure and ground state.", "In our tests on oxides, the gap in r²SCAN with a U missed measured ones by 0.5 eV on average, and was about as often too wide as too narrow.", "r²SCAN+U+rVV10 can choose the wrong magnetic order, or give one to a crystal that really has none."], "caution": "Some of these results are doubtful; see the notes after them.", "values": {"electron_mass_mₑ": "over 50", "electron_masses_by_direction_mₑ": {"at 2° from c": "over 50", "at 3° from the normal to the ac plane": "over 50", "at 2° from the normal to the bc plane": "over 50"}, "electron_density_of_states_mass_mₑ": 16, "effective_density_of_conduction_states_at_300_K_per_cm3": 1.5e+21, "conduction_bottom_at": "zone-boundary point k = (0.5, −0.5, 0)", "distance_to_the_next_conduction_band_of_its_spin_eV": 0.67, "distance_to_the_conduction_bottom_of_the_other_spin_eV": 0.67, "hole_mass_mₑ": 35, "hole_masses_by_direction_mₑ": {"at 7° from [1−1−1]": 15, "at 17° from [01−1]": "over 50", "at 23° from a": "over 50"}, "hole_density_of_states_mass_mₑ": 19, "effective_density_of_valence_states_at_300_K_per_cm3": 2.1e+21, "valence_top_at": "zone-boundary point k = (0, 0, 0.5)", "distance_to_the_next_valence_band_of_its_spin_eV": 0.09, "distance_to_the_valence_top_of_the_other_spin_eV": 0.01}, "structure": {"cell": {"a": 6.763, "b": 7.052, "c": 7.157, "alpha": 92.02, "beta": 74.97, "gamma": 90.68}, "sites": [["N", "2i", 0.1745, 0.2689, 0.5001], ["H", "2i", 0.0815, 0.2555, 0.6405], ["H", "2i", 0.083, 0.2553, 0.4064], ["H", "2i", 0.2431, 0.4014, 0.4887], ["H", "2i", 0.2517, 0.2675, 0.0363], ["H", "2i", 0.2807, 0.1615, 0.4655], ["H", "2i", 0.3183, 0.9683, 0.2118], ["H", "2i", 0.3472, 0.8334, 0.3743], ["H", "2i", 0.3893, 0.1131, 0.8831], ["H", "2i", 0.3918, 0.5029, 0.7974], ["H", "2i", 0.4453, 0.7356, 0.8673], ["Co", "1a", 0, 0, 0], ["C", "2i", 0.1781, 0.6224, 0.0514], ["C", "2i", 0.2374, 0.7247, 0.6949], ["C", "2i", 0.3216, 0.6393, 0.8509], ["O", "2i", 0.0792, 0.7693, 0.1312], ["O", "2i", 0.1181, 0.8656, 0.7337], ["O", "2i", 0.1667, 0.4691, 0.1352], ["O", "2i", 0.279, 0.1296, 1.0043], ["O", "2i", 0.2987, 0.6528, 0.5265], ["O", "2i", 0.4051, 0.945, 0.2978]], "relaxed_in": "r²SCAN+U+rVV10 (U = 2.3 eV on Co)", "starting_structure": "a measured one from the Crystallography Open Database"}, "ground_state": {"method": "r²SCAN+U+rVV10", "program": "dft", "energy_above_hull_meV_per_atom": 42, "magnetic_order": "ferromagnetic", "kind_of_order_is_decided_in_this_method": false}, "notes_on_the_results": {"notes": ["Electrons, whose edge lies at the zone-boundary point k = (0.5, −0.5, 0): 75 mₑ at 2° from c, 130 at 3° from the normal to the ac plane and 730 at 2° from the normal to the bc plane, with a harmonic mean of 140. Their density-of-states mass, that of one band with both spins which would hold as many carriers as all their valleys do, is 15.5 mₑ. At the edge's own wavevector, the next band of its spin lies 0.96 eV higher. Among the states within 0.1 eV of the edge, that vertical distance falls to about 0.67 eV. The other spin's edge lies about 0.67 eV higher.", "Holes, whose edge lies at the zone-boundary point k = (0, 0, 0.5): 15.0 mₑ at 7° from [1−1−1], 84 at 17° from [01−1] and 150 at 23° from a, with a harmonic mean of 35.2. Their density-of-states mass, that of one band with both spins which would hold as many carriers as all their valleys do, is 19.0 mₑ. At the edge's own wavevector, the next band of its spin lies 0.12 eV lower. Among the states within 0.1 eV of the edge, that vertical distance falls to about 0.09 eV. The other spin's edge lies about 0.01 eV lower.", "HSE06 puts the valence top at zone-boundary point k = (0.5, 0, 0), so the holes' masses may differ from these.", "The remaining notes are on the crystal's structure and ground state.", "Its volume ends 6% smaller than in the measured structure from which it began. The calculation leaves out thermal and zero-point expansion.", "The magnetic order is undecided, since the lowest states are too close to rank with confidence."], "on_the_method": {"known_error": "We have no test on magnets or on crystals of molecules or on bands as narrow as its electrons' and holes', whose masses depend strongly on the functional and the U, and whose real carriers often hop as small polarons."}}, "run_times": {"this_property": ["r²SCAN+U+rVV10 single point with band energies, 5 runs (41 atoms, 144 k-points, spin-polarised): from 33 s (bands at 91 k-points) to 87 s (bands at 320 k-points) on 16 vCPUs, summing to 4.8 min.", "BoltzTraP2, band interpolation and Boltzmann transport (41 atoms, 5 bands, 360 irreducible k-points): 3 s on 4 vCPUs (AMD EPYC).", "Together these used 77 vCPU-minutes."]}}